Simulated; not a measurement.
{"formula": "HfNi4Cu", "space_group": "F-43m", "property": "orbital make-up of the electronic states", "method": {"name": "r²SCAN, with Löwdin's projections of the states", "program": "our DFT code", "known_error": "In our tests on 61 crystals, our DFT code and VASP agreed within 0.05 eV on a centre and 1 point on a share nine times in ten, but another choice of orbitals often changes a share by 10 to 60% of itself, and typically moves a centre by 0.1 eV, or by 0.3 for an early metal's d and 0.7 for a metal's p."}, "notes": ["Our DFT code projects the states on free atoms' orbitals, made orthogonal by Löwdin's method, and our own script averages over energy, so counts and shares are approximate.", "A shell's centre is the mean energy of the middle 80% of its filled states, over all its element's atoms, and its marks are the means around their 10% and 90% points. Its count includes its share of the bonds, so a formally empty shell has one too.", "Energies are from the Fermi level, and states are counted down to −12 eV, or −17 for Hf 5d. A shell may have gaps between its marks, so its centre is a mean and needn't be a level. Weight in a distant band can pull a mark far out, and the centre too.", "Densities of states are of both spins, and are converged to about 5%, except beside narrow peaks and in dips. Those at the Fermi level are averaged over about 0.1 eV, so beside a steep edge they take in its tail.", "The rest of the states lies in shells that aren't named, such as most elements' outer s, or in no orbital, as between the atoms. Most metals' empty p shells aren't projected on, so their neighbours' counts and shares take in part of that weight.", "These states are calculated without spin–orbit coupling, which would split Hf 5d."], "values": {"filled_shells": {"Hf 5d": {"electrons_per_atom": 3.3, "centre_eV": -2.94, "lower_mark_eV": -5.2, "upper_mark_eV": -0.8}, "Ni 3d": {"electrons_per_atom": 8.8, "centre_eV": -2.09, "lower_mark_eV": -3.9, "upper_mark_eV": -0.7}, "Cu 3d": {"electrons_per_atom": 9.7, "centre_eV": -2.87, "lower_mark_eV": -4.0, "upper_mark_eV": -1.5}}, "states_at_the_fermi_level_per_eV_per_atom": 0.59, "mean_states_per_eV_per_atom_in_ranges_from_the_fermi_level": {"−1.5 to 0 eV": 1.72, "−0.3 to 0 eV": 0.68, "0 to 0.3 eV": 0.53, "0 to 1.5 eV": 0.52}, "shares_at_the_fermi_level_percent": {"Ni 3d": 80, "Hf 5d": 7, "Cu 3d": 2, "the rest": 11}, "states_at_the_fermi_level_per_eV_per_atom_of_its_element": {"Hf 5d": 0.24, "Ni 3d": 0.72, "Cu 3d": 0.056}}, "structure": {"cell": {"a": 6.64}, "sites": [["Hf", "4a", 0, 0, 0], ["Ni", "16e", 0.624, 0.624, 0.624], ["Cu", "4c", 0.25, 0.25, 0.25]], "relaxed_in": "r²SCAN", "starting_structure": "a calculated one from the Open Quantum Materials Database"}, "ground_state": {"method": "r²SCAN", "program": "our DFT code", "energy_above_hull_meV_per_atom": 0, "magnetic_order": "none"}, "notes_on_the_results": {"notes": ["Within 1.5 eV of the Fermi level the density of states, per eV and atom and averaged over about 0.1 eV, is highest (3.38) at −1.00 eV. It stays above half of that from −1.23 to −0.68 eV. Within 1.5 eV of the Fermi level it is lowest (0.41) at +1.00 eV."]}, "run_times": {"this_property": ["Our DFT code, r²SCAN single point with density of states (6 atoms, 9×9×9 k-mesh, 17×17×17 k-mesh for the density of states): 35 s on 4 vCPUs (AMD EPYC)."]}}